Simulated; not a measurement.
{"property": "capture of carriers at a defect's level", "host": "β-Si₃N₄", "formula": "Si3N4", "space_group": "P6_3/m", "defect": "O on a site of N", "symbol": "O_N", "level": "(0/-1)", "lies_on": "site 1 of N's 2 kinds (3 Si at a mean 1.73 Å in the crystal)", "series": ["Capture at the levels of O_N in β-Si₃N₄", "Capture at the (0/-1) level of O_N in β-Si₃N₄, alone and with a neighbouring defect", "Capture at the (0/-1) level of defects on a site of N in β-Si₃N₄", "Capture at the (0/-1) level of O on an anion's site, in several hosts"], "method": "Every value is calculated by DFT, and not measured, in our plane-wave PAW DFT code. Each is under its method's name: the screened hybrid HSE06; DD-r²SCAN, which is r²SCAN with a share of 1/ε∞ = 0.248 of unscreened exact exchange; the middle-range hybrid HISS; or plain r²SCAN, whose gap is too narrow. The cell has 168 sites, on r²SCAN's lattice, with one mean-value k-point and smooth cutoffs centred on 510 eV (HSE06 and HISS) and 540 eV (DD-r²SCAN and r²SCAN). Each charge's start came from a search of many sites, shapes and spins in r²SCAN and HSE06, on an earlier build. HSE06 relaxed those starts. To find two states that a downhill path joins, one charge's structure is then given the other charge and relaxed. Each method relaxed both states at those spins, and followed each along the line through the minima, with closed shells kept unpolarised. Lower electronic states were searched for at both minima's structures, and not at the other points. The points take a looser SCF tolerance than the default, which moved a test's energy by under 0.2 meV. Where the carrier leaves its orbital on the defect, the difference of the two curves is extended as a straight line. Levels have Kumagai and Oba's correction (Phys. Rev. B 89, 195205), and count from that method's own band edges. The ions beyond the cell are added, as a second vibration that a point charge displaces, to the relaxation energies, Huang–Rhys factors, light, barriers and cross-sections. Cross-sections follow Alkauskas, Yan and Van de Walle (Phys. Rev. B 90, 075202), on each method's anharmonic curves. All take HSE06's electron–phonon coupling with the bands within 26 meV of the edge, uncorrected for the cell's charge, and a point charge's Sommerfeld factor at HSE06's harmonic mean mass. That analysis is by our own code. There is no spin–orbit coupling, dispersion term, vibrational entropy or narrowing of the gap by vibrations.", "lab_check": {"result": "This kind missed most of the marks that were set before it was compared with measurements. Only its levels passed. The figures are HSE06's, mostly for Si, Ge and GaN, and no gate oxide or silicon nitride was checked.", "levels": "Passed in HSE06 and DD-r²SCAN, and missed in the other two. 55 of 57 were found, and missed by 0.13 eV on average (10% of the gap), and by up to 0.67. DD-r²SCAN's missed by 0.13, HISS's by 0.18 and r²SCAN's by 0.28. Differences within a host missed by 0.14 eV, which is 90% of their mean size, though those over 0.2 eV had the right sign in 93% of pairs. The only three in oxides (Ga₂O₃ and ZnO) were all about 0.4 eV too shallow (34 to 71% of their depth). HSE06's gaps of GaN and AlN are 8% too narrow, and the other hybrids' 5 to 16% too wide. Oxides' gaps may be further off.", "relaxation_energies": "Missed. 20 were too large by 0.17 eV on average (53% of the measured mean), as an offset and not a factor, and the other hybrids' were larger still. In GaN about 0.07 eV of that comes from how the measured ones are defined. Changes within a host were good to 28%, and those over 0.1 eV had the right sign in 96% of pairs. Ten phonon energies were 37% too low, largely as they leave out the ions beyond the cell.", "light": "Missed. All 16 energies were too low, by 0.45 eV on average (17%; DD-r²SCAN's missed by 12% and HISS's by 11%) and by up to 1.3 in ZnO, though changes over 0.2 eV within a host all had the right sign. Ten widths in GaN were within 11% on average, but their order was unreliable.", "cross_sections": "Missed badly. 30 of 44 got a value. The 16 that release under three times their relaxation energy were off by a median factor of 10, and by up to 10⁵. The other 14 were off by a median factor of about 6,000, and by up to 10¹⁰ or more, nearly all too low, as were all 7 at attractive centres.", "barriers": "Missed. The cross-sections' own had a value for only 11, which missed by 0.02 eV on average, or as much as their size. Of the 16 classical barriers on the curves, 8 were under 0.1 eV, and the rest were 0.12 to 2.3 eV. So a high barrier or a small cross-section here doesn't show that the real capture is slow."}, "known_error": "A random sample, of 69 levels of 25 defects, was repeated in HSE06 in a cell about twice as large, at one k-point. In gaps over 2 eV the levels moved by 0.3% of the gap on average, the relaxation energies by 1.5% of their mean and the barriers by 5% of theirs. In narrower gaps those were 1.3%, 7% and 27%, the last mostly in a few cases. Cross-sections typically moved under twofold, but at worst by over 10⁵ (in Ge). By the later, fuller set of those repeats, about one in nine distances between the minima, and one in seven Huang–Rhys factors, moved by 10% or more. Searching 26 crossings in all coordinates changed their barriers by about 20% of their mean, and lowered 5 by over 0.1 eV. In a small cell, VASP's HSE06 repeated 172 sums of the two relaxation energies to 0.3% of their mean in the wider gaps, and to 0.5% in the narrower. In one more it ended in another electronic state, and was 55% higher. A barrier that rests on an extended curve is rough. Searching 61 defects again, with three times the random moves, found a lower state at 7 of their 183 stable charges (4%).", "definitions": "Q is the mass-weighted distance along the straight line from the higher charge's minimum (x = 0) to the lower's (x = 1). A charge's relaxation energy is its energy at the other's structure above its own minimum. Its phonon energy is from the cell's curvature along Q about that minimum, and its Huang–Rhys factor counts the phonons in its relaxation. A barrier on the curves is the least classical energy at which the two states meet, with the carrier at its band's edge. Tunnelling or a crossing off the line can make a real activation energy far lower, and a repulsive centre's field adds to it. Marcus's is (released − λ)²/4λ, for the mean relaxation energy λ, where the two are within twofold. A capture is inverted if it releases more than the final charge's relaxation energy. Light's energies are vertical ones, between the level and that band's edge. They're given where they lie in the gap and both charges keep the carrier on the defect, and don't show that it glows. A width is at half height, for a Gaussian. It takes one vibration along the line for all those in the cell, and so is narrower than they would give wherever soft and stiff ones both take part. A cross-section is for direct capture by many phonons alone, into one final structure, and is the coefficient over √(3kT/m), with the density-of-states mass. It leaves out capture through excited or hydrogen-like states, other vibrations, Auger capture and light, so a real one can be far larger. The carrier is taken to be in its band, though many oxides trap holes by themselves. A host's atom between the sites, with an empty site beside it, has sometimes just swung aside by about 1 Å, with its bonds whole. A small v is a vacancy.", "notes_with_values_in_HSE06_unless_they_name_another_method": ["Some of these results are doubtful; see the notes after them."], "band_gap_eV": {"HSE06": 5.77, "DD-r²SCAN": 6.95, "HISS": 6.62, "r²SCAN": 4.99}, "level_above_valence_band_eV": {"HSE06": 3.74, "DD-r²SCAN": 4.49, "HISS": 4.44, "r²SCAN": 3.2}, "distance_between_the_minima_u½Å": {"HSE06": 1.99, "DD-r²SCAN": 1.96, "HISS": 1.98, "r²SCAN": 1.96}, "longest_move_of_an_atom_Å": {"HSE06": 0.34, "DD-r²SCAN": 0.34, "HISS": 0.34, "r²SCAN": 0.34}, "part_of_each_relaxation_energy_from_ions_beyond_the_cell_eV": 0.21, "states": [{"charge": 0, "net_spin_μB": 1, "structure_in_HSE06": "One Si lies between the sites, with 3 N at 1.73 to 1.75 Å. One O lies on a 3-fold site of N, with 2 Si at 1.64 Å. A 4-fold site of Si is empty, 1.17 Å from the Si and 1.94 Å from the O. Those two atoms are 3.11 Å apart.", "relaxation_energy_eV": {"HSE06": 1.25, "DD-r²SCAN": 1.29, "HISS": 1.33, "r²SCAN": 1.21}, "phonon_energy_meV": {"HSE06": 47, "DD-r²SCAN": 48, "HISS": 49, "r²SCAN": 47}, "Huang_Rhys_factor": {"HSE06": 24.0, "DD-r²SCAN": 24.0, "HISS": 25.0, "r²SCAN": 23.0}}, {"charge": -1, "net_spin_μB": 0, "structure_in_HSE06": "One Si lies between the sites, with 3 N at 1.82 to 1.88 Å. One O lies on a 3-fold site of N, with 2 Si at 1.63 Å. A 4-fold site of Si is empty, 1.51 Å from the Si and 1.95 Å from the O. Those two atoms are 3.45 Å apart.", "relaxation_energy_eV": {"HSE06": 1.29, "DD-r²SCAN": 1.33, "HISS": 1.36, "r²SCAN": 1.24}, "phonon_energy_meV": {"HSE06": 48, "DD-r²SCAN": 50, "HISS": 50, "r²SCAN": 48}, "Huang_Rhys_factor": {"HSE06": 24.0, "DD-r²SCAN": 24.0, "HISS": 25.0, "r²SCAN": 23.0}}], "electron_capture": {"reaction": "O_N(0) + e⁻ → O_N(-1)", "centre": "neutral", "energy_released_eV": {"HSE06": 2.03, "DD-r²SCAN": 2.47, "HISS": 2.19, "r²SCAN": 1.79}, "barrier_on_the_curves_eV": {"r²SCAN": 0.07}, "Marcus's_barrier_eV": {"HSE06": 0.11, "DD-r²SCAN": 0.25, "HISS": 0.13, "r²SCAN": 0.07}, "emitted_light_eV": {"HSE06": 0.74, "DD-r²SCAN": 1.14, "HISS": 0.82, "r²SCAN": 0.56}, "its_width_at_0_K_eV": {"DD-r²SCAN": 0.66}, "absorbed_light_that_frees_the_carrier_eV": {"HSE06": 3.28, "DD-r²SCAN": 3.76, "HISS": 3.52, "r²SCAN": 3.0}, "direct_multiphonon_cross_section_at_300_K_cm²": {"HSE06": 3.6e-17, "DD-r²SCAN": 1.9e-18, "HISS": 2.3e-17, "r²SCAN": 9e-17}, "its_range_among_the_hybrids_in_decades": 1.3, "in_HSE06": {"coupling_eV_per_u½Å": 0.0076, "coupling_taken_at": "O_N(-1)", "Sommerfeld_factor_at_300_K": 1.0, "coefficient_at_300_K_cm³_per_s": 5e-10, "cross_section_cm²": {"150 K": 3.4e-17, "450 K": 4.4e-17}, "its_activation_energy_near_300_K_eV": 0.01}}, "hole_capture": {"reaction": "O_N(-1) + h⁺ → O_N(0)", "centre": "attractive", "energy_released_eV": {"HSE06": 3.74, "DD-r²SCAN": 4.49, "HISS": 4.44, "r²SCAN": 3.2}, "barrier_rests_on_an_extended_curve_in": "r²SCAN", "barrier_on_the_curves_eV": {"DD-r²SCAN": "over 2.5"}, "Marcus's_barrier_eV": {"HSE06": 1.2, "DD-r²SCAN": 1.92, "HISS": 1.77, "r²SCAN": 0.8}, "emitted_light_eV": {"HSE06": 2.49, "DD-r²SCAN": 3.19, "HISS": 3.11, "r²SCAN": 1.99}, "its_width_at_0_K_eV": {"HSE06": 0.63, "DD-r²SCAN": 0.65, "HISS": 0.66, "r²SCAN": 0.63}, "absorbed_light_that_frees_the_carrier_eV": {"HSE06": 5.03, "DD-r²SCAN": 5.81, "HISS": 5.8, "r²SCAN": 4.43}, "doubts_on_the_cross_section": "An attractive centre often captures much faster through its hydrogen-like states.", "direct_multiphonon_cross_section_at_300_K_cm²": {"HSE06": 2e-23, "DD-r²SCAN": "under 1e-24", "HISS": "under 1e-24", "r²SCAN": 2.4e-20}, "in_HSE06": {"coupling_eV_per_u½Å": 0.033, "coupling_taken_at": "O_N(0)", "Sommerfeld_factor_at_300_K": 21.0, "coefficient_at_300_K_cm³_per_s": 2.4e-16, "cross_section_cm²": {"150 K": 7.7e-24, "450 K": 1.2e-22}, "its_activation_energy_near_300_K_eV": 0.08}}, "agreement_between_methods": {"the_level_lies": {"in the gap's upper half": "HSE06, DD-r²SCAN, HISS and r²SCAN"}, "the_lower_barrier_on_the_curves_is": {"the electron's": "HSE06, DD-r²SCAN, HISS and r²SCAN"}, "the_electron's_capture_is": {"inverted": "HSE06, DD-r²SCAN, HISS and r²SCAN"}, "the_hole's_capture_is": {"inverted": "HSE06, DD-r²SCAN, HISS and r²SCAN"}, "range_of_λ_among_the_hybrids_as_percent_of_its_mean": 6}, "atoms_in_HSE06": {"orbital_that_takes_the_carrier": "By Löwdin's projections at x = 0.5 and one k-point, which can make like atoms differ, it has 65% on Si1 (mostly p) and 8% on N1 (mostly p), and 2% on the half of the atoms that is furthest from the defect.", "bonds_and_near_distances_that_change_most_Å_from_0_to_-1": ["Si1–N3 1.750 → 1.881", "Si1–N2 1.749 → 1.881", "Si1–N1 1.729 → 1.816", "N3–Si5 1.733 → 1.706", "N2–Si4 1.733 → 1.706", "Si7–N2 1.728 → 1.703"], "columns": "atom | place at x = 0, in Å from the defect's middle | move to x = 1, in Å | moments at x = 0 and 1, in μB | Bader charges likewise", "nearest_atoms": ["Si1 | 1.19 -0.78 0.00 | 0.33 -0.10 0.00 | 0.52 0.00 | 2.39 1.69", "Si2 | -1.02 2.58 0.00 | 0.01 0.00 0.00 | 0.00 0.00 | 3.23 3.23", "Si3 | -2.81 0.19 0.00 | 0.00 0.00 0.00 | 0.00 0.00 | 3.22 3.23", "N1 | 1.61 0.90 0.00 | -0.02 0.04 0.00 | 0.09 0.00 | -2.39 -2.40", "N2 | 0.33 -1.21 1.46 | 0.03 -0.01 -0.02 | 0.06 0.00 | -2.39 -2.37", "N3 | 0.33 -1.21 -1.46 | 0.03 -0.01 0.02 | 0.06 0.00 | -2.39 -2.37", "N4 | 1.18 -3.38 0.00 | -0.05 -0.10 0.00 | 0.05 0.00 | -2.38 -2.39", "Si4 | 0.37 -2.94 1.49 | -0.01 0.02 -0.01 | 0.02 0.00 | 3.19 3.19", "Si5 | 0.37 -2.94 -1.49 | -0.01 0.02 0.01 | 0.02 0.00 | 3.19 3.19", "Si6 | 0.20 -0.20 -2.86 | 0.01 -0.02 0.04 | 0.01 0.00 | 3.19 3.18", "Si7 | 0.20 -0.20 2.86 | 0.01 -0.02 -0.04 | 0.01 0.00 | 3.19 3.18"]}, "curves_in_HSE06": {"columns": "x | Q in u½Å | the cell's energy in eV above its own minimum, of O_N(0) | of O_N(-1). Brackets mark a point that the curve leaves out, as one charge's electrons are changing their state there or before it, and a dash one that wasn't obtained.", "points": ["-1.76 | -3.52 | 2.466 | (5.171)", "-1.23 | -2.44 | 1.360 | (4.185)", "-0.78 | -1.54 | 0.582 | 3.027", "-0.37 | -0.73 | 0.135 | 1.935", "0.00 | 0.00 | 0.000 | 1.084", "0.25 | 0.50 | 0.065 | 0.621", "0.50 | 1.00 | 0.263 | 0.279", "0.75 | 1.49 | 0.591 | 0.070", "1.00 | 1.99 | 1.044 | 0.000", "1.35 | 2.70 | 1.877 | 0.138", "1.74 | 3.46 | 3.004 | 0.590", "2.15 | 4.28 | 4.388 | 1.381", "2.61 | 5.20 | (6.011) | 2.570"]}, "host_crystal": {"primitive_cell_Å": ["0.0000 0.0000 -2.9061", "3.8027 -6.5865 0.0000", "-7.6055 0.0000 0.0000"], "supercell_matrix": [[0, 2, 1], [0, 1, -1], [-4, -1, 0]], "nearest_image_Å": 13.2, "means_over_directions_in_r²SCAN": {"optical_permittivity": 4.02, "static_permittivity": 7.75, "mean_longitudinal_optical_phonon_meV": 130}, "masses_of_one_band_and_valley_in_HSE06": {"electron": {"density_of_states": 0.71, "harmonic_mean": 0.47}, "hole": {"density_of_states": 1.0, "harmonic_mean": 0.96}}}, "notes_on_the_results": {"notes_with_values_in_HSE06_unless_they_name_another_method": ["O_N(0) is never the lowest charge (a negative U), by at least 0.20 eV: +1 and -1 are equal at 3.94 eV from the valence band's edge."]}, "run_times": ["HSE06 relaxation and search for lower electronic states in our DFT code, 3 runs (168 atoms): 16 to 25 s each on one H200.", "HSE06 in our DFT code: both charges' relaxations, the points of both curves, and the searches for lower electronic states (168 atoms): 146 s on one H200.", "HSE06 relaxation of the perfect supercell, and band edges in the primitive cell, in our DFT code (168 atoms): 12 s on one H200.", "HSE06 electron–phonon couplings with the band edges in our DFT code (168 atoms): 113 s on one H200.", "DD-r²SCAN in our DFT code: both charges' relaxations, the points of both curves, and the searches for lower electronic states (168 atoms): 176 s on one H200.", "DD-r²SCAN relaxation of the perfect supercell, and band edges in the primitive cell, in our DFT code (168 atoms): 16 s on one H200.", "HISS in our DFT code: both charges' relaxations, the points of both curves, and the searches for lower electronic states (168 atoms): 180 s on one H200.", "HISS relaxation of the perfect supercell, and band edges in the primitive cell, in our DFT code (168 atoms): 27 s on one H200.", "r²SCAN in our DFT code: both charges' relaxations, the points of both curves, and the searches for lower electronic states (168 atoms): 302 s on 32 vCPUs (AMD EPYC).", "r²SCAN relaxation of the perfect supercell, and band edges in the primitive cell, in our DFT code (168 atoms): 9 s on 32 vCPUs (AMD EPYC)."]}